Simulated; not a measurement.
{"formula": "In2TeSe2", "space_group": "I4_1md", "property": "dielectric response", "method": {"name": "r²SCAN perturbation theory for the field, and r²SCAN+rVV10 finite displacements for the vibrations, at 0 K", "program": "dft", "known_error": "In our tests against measurements, in r²SCAN, electronic permittivities of main-group and closed-shell compounds were typically 4% too high (65 crystals), and static ones under 20 were 4% off (85, mostly measured at room temperature)."}, "notes": ["The indices and the reflectance, at normal incidence, hold well below the gap and above the vibrations, and the polarisability is by Clausius and Mossotti's relation. A single permittivity is a mean over directions, and the single index and the reflectance follow from the mean electronic permittivity. The principal indices are listed lowest first, and the birefringence is their spread.", "Tensors have x along a and y in the plane of a and b, and a Born tensor is that of the atom at its site's listed position, with a row for each direction of the field.", "The listed frequencies are harmonic, at Γ and transverse, with each degenerate set given once. Stability away from Γ wasn't calculated.", "The static permittivity is for a cell that keeps its shape, so it leaves out any part from a piezoelectric strain.", "The values leave out spin–orbit coupling.", "The remaining notes are on the crystal's structure and ground state.", "The gap in r²SCAN+rVV10 is typically 20 to 30% too narrow, by our tests.", "With spin–orbit coupling a gap in r²SCAN+rVV10 is usually too narrow, so it needn't be nearer the real one than the gap without."], "values": {"static_permittivity": 8.78, "electronic_permittivity": 5.95, "ionic_permittivity": 2.83, "refractive_index": 2.44, "principal_refractive_indices": [2.385, 2.466, 2.466], "birefringence": 0.081, "reflectance_below_the_gap": 0.175, "electronic_polarisability_Å3_per_formula_unit": 25.2, "static_permittivity_tensor": [[9.4, 0, 0], [0, 9.4, 0], [0, 0, 7.53]], "electronic_permittivity_tensor": [[6.08, 0, 0], [0, 6.08, 0], [0, 0, 5.69]], "born_charges_e": [{"site": "In", "mean": 2.51, "tensor": [[1.76, 0, 0], [0, 3.47, 0.2], [0, 0.74, 2.3]]}, {"site": "Te", "mean": -1.33, "tensor": [[-2.32, 0, 0], [0, -0.71, 0], [0, 0, -0.96]]}, {"site": "Se", "mean": -1.84, "tensor": [[-2.13, 0, 0], [0, -1.58, -0.59], [0, -0.58, -1.82]]}], "infrared_active_frequencies_cm-1": [37, 40, 65, 87, 147, 154, 166, 192, 198, 213, 231], "permittivity_that_each_adds": [0.26, 0.28, 0.05, 0.15, 0.02, 0.05, 1.39, 0.37, 0.09, 0.09, 0.08], "other_optical_frequencies_cm-1": [29, 56, 65, 123, 156, 163, 167, 205, 232], "highest_polar_longitudinal_frequency_cm-1": 239}, "structure": {"cell": {"a": 7.698, "c": 11.449}, "sites": [["In", "8b", 0, 0.23, 0], ["Te", "4a", 0, 0, 0.5946], ["Se", "8b", 0, 0.2457, 0.2263]], "relaxed_in": "r²SCAN+rVV10", "starting_structure": "a calculated one, made by putting other elements into a structure from the Materials Project or the Crystallography Open Database and relaxing it with the learned potential PET-OMat"}, "ground_state": {"method": "r²SCAN+rVV10", "program": "dft", "energy_above_hull_meV_per_atom": 7, "magnetic_order": "none"}, "notes_on_the_results": {"notes": ["Of the 2.83 that the ions add to the mean permittivity, 1.39 comes from the vibration at 166 cm⁻¹ (kinetic energy 47% In, 41% Se and 12% Te), 0.37 from that at 192 cm⁻¹ (70% Se and 30% In) and 0.28 from that at 40 cm⁻¹ (54% In, 26% Te and 20% Se). The lowest vibration that adds 0.1 or more is at 37 cm⁻¹ (81% Te and 12% In), and adds 0.26. The polar vibrations' mean frequency, weighted by what each adds and taken over inverse squares, is 77 cm⁻¹.", "The lowest optical vibration's kinetic energy is 63% In and 37% Se, and the highest one's 57% Se and 38% In."]}, "run_times": {"this_property": ["r²SCAN+rVV10 finite-difference Γ-point phonons with their ground state (10 atoms, 75 k-points): 5.5 min on 16 vCPUs (Intel Xeon).", "r²SCAN DFPT permittivity and Born charges with their ground state (10 atoms, 75 k-points, 144-point k-mesh for the field's response in a reduced basis): 2.8 min on 16 vCPUs (AMD EPYC).", "Together these used 2.2 vCPU-hours."]}}